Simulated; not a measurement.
{"formula": "Cs6AlSb3", "space_group": "P2_1/m", "property": "Bader charges", "method": {"name": "r²SCAN+rVV10, with Bader's analysis of the density", "program": "our DFT code", "known_error": "In our tests on over 100 crystals, our DFT code's and VASP's mean charges of an element differed by 0.01 e in the median, and by about 0.3 e at most, in perchlorates, where our DFT code's match a calculation with all the electrons."}, "notes": ["A Bader charge is not an oxidation state: in a salt it's usually smaller, and in an alloy it also counts how the atoms share the space.", "Our own script averages the atoms' charges, and gives any maximum of the density on a bond between two like atoms of a non-metal or metalloid to those atoms.", "The values leave out spin–orbit coupling.", "The remaining notes are on the crystal's structure and ground state.", "Without spin–orbit coupling, a narrow gap in r²SCAN+rVV10 of a compound of Sb, Te, Hg or Tl can be too wide as well as too narrow."], "structure": {"cell": {"a": 10.8, "b": 6.486, "c": 12.664, "beta": 101.09}, "sites": [["Cs", "2e", 0.0429, 0.25, 0.0776], ["Cs", "2e", 0.0516, 0.25, 0.4462], ["Cs", "2e", 0.37, 0.25, 0.9823], ["Cs", "2e", 0.3821, 0.25, 0.3262], ["Cs", "2e", 0.3998, 0.25, 0.6348], ["Cs", "2e", 0.7414, 0.25, 0.215], ["Al", "2e", 0.826, 0.25, 0.7209], ["Sb", "2e", 0.0728, 0.25, 0.7678], ["Sb", "2e", 0.6902, 0.25, 0.8762], ["Sb", "2e", 0.7125, 0.25, 0.5182]], "relaxed_in": "r²SCAN+rVV10", "starting_structure": "a measured one from the Crystallography Open Database"}, "values": {"mean_charges_e": {"Cs": 0.67, "Al": 1.44, "Sb": -1.82}, "mean_basin_volumes_Å3": {"Cs": 40.1, "Al": 15.8, "Sb": 59.7}}, "ground_state": {"method": "r²SCAN+rVV10", "program": "our DFT code", "energy_above_hull_meV_per_atom": 0, "magnetic_order": "none"}, "run_times": {"this_property": ["Our DFT code, r²SCAN+rVV10 single point with Bader charges (20 atoms, 50 k-points): 30 s on 16 vCPUs (AMD EPYC)."]}}